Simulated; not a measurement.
{"formula": "NiC2O4", "space_group": "P2_1/c", "property": "refractive index and optical absorption", "method": {"name": "r²SCAN+U by independent particles, moved to HSE06's gap, without excitons, local fields, phonons or spin–orbit coupling", "program": "dft", "known_error": "We have no test on magnets, and in our tests on 54 other crystals with direct gaps over 1.2 eV, it missed the refractive index measured below the gap by 3% on average."}, "notes": ["In a magnet one shift for all transitions is crude, and those within an ion's own shell, which colour many such crystals, are missing.", "The onsets share the error of HSE06's gap. In our tests on 44 magnetic insulators of 3d metals, HSE06 missed the measured gap, mostly an edge of absorption, by 0.7 eV on average, and was usually too wide.", "The remaining notes are on the crystal's structure and ground state.", "In our tests on oxides of divalent Mn or Ni, the gap in r²SCAN with a U was mostly too narrow, by up to 1.8 eV.", "r²SCAN+U can choose the wrong magnetic order, or give one to a crystal that really has none."], "structure": {"cell": {"a": 5.307, "b": 4.982, "c": 6.008, "beta": 119.97}, "sites": [["Ni", "2a", 0, 0, 0], ["C", "4e", 0.4548, 0.1221, 0.9101], ["O", "4e", 0.1972, 0.2078, 0.8197], ["O", "4e", 0.3572, 0.7196, 0.633]], "relaxed_in": "r²SCAN+U (U = 2.4 eV on Ni)", "starting_structure": "a calculated one from the Materials Project"}, "values": {"refractive_index_at_long_wavelengths": 1.8, "electronic_permittivity": 3.24, "refractive_index_at_589_nm": 1.83, "refractive_index_at_589_nm_by_polarisation": {"nearly perpendicular to the ab plane": 1.71, "along b": 1.73, "at 5° from a": 2.04}, "birefringence_at_long_wavelengths": 0.309, "birefringence_at_589_nm": 0.328, "abbe_number": 37, "onset_of_direct_absorption_at_1_per_μm_eV": 5.18, "onset_above_band_gap_eV": 0.13, "onset_of_direct_absorption_at_10_per_μm_eV": 5.28, "direct_absorption_at_589_nm_per_μm": 0, "efficiency_of_an_ideal_solar_cell_0.5_μm_thick_by_direct_absorption_percent": 0.0}, "ground_state": {"method": "r²SCAN+U", "program": "dft", "energy_above_hull_meV_per_atom": 88, "magnetic_order": "antiferromagnetic"}, "notes_on_the_results": {"notes": ["Every transition is moved up by 1.22 eV, which makes the least direct gap 5.18 eV, as in HSE06. The band gap in HSE06 is 5.05 eV, and without phonons nothing is absorbed between the two.", "The transition across r²SCAN+U's least direct gap is forbidden or nearly so: its Kane energy 2|p|²/m is under 0.01 eV. The first transition at that point whose mean Kane energy is 1 eV or more lies 0.99 eV higher.", "The polarisations' onsets lie close together: their spread, from where one reaches 1 per μm to where all do, is 0.08 eV.", "Up to 12 eV, the mean ε₂, smoothed, has peaks of 3.3 at 6.3 eV and 3.1 at 10.2 eV."]}, "run_times": {"this_property": ["HSE06 single point with band energies (28 atoms, 18 k-points, bands at 2 k-points, spin-polarised): 1.8 min on 16 vCPUs (AMD EPYC).", "r²SCAN+U single point with independent-particle optics, 2 runs (28 atoms, 144 k-points, spin-polarised): 43 s (1 k-point for the optics, 63 empty bands) and 12 min (88 empty bands) on 16 vCPUs (AMD EPYC).", "Together these used 4.0 vCPU-hours."]}}